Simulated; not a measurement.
{"formula": "Pt2InGe", "space_group": "Pbcm", "property": "plasma frequency and Fermi velocity", "method": {"name": "r²SCAN", "program": "The DFT code and BoltzTraP2 26.3.1", "known_error": "In our tests on 28 metals, its plasma frequencies missed the measured ones by 13% in the median and were mostly too high, most of all in the magnets Fe and FeSn, at 1.7 and 2.6 times the measured."}, "notes": ["BoltzTraP2 interpolated the bands from 2142 irreducible k-points. The sums over the Fermi surface are at 300 K, without spin–orbit coupling. The plasma frequency is Drude's, unscreened. All electrons are taken to have one mean free path λ, which isn't calculated. Correlations that make electrons heavier are left out."], "structure": {"cell": {"a": 7.671, "b": 7.006, "c": 5.485}, "sites": [["Pt", "4c", 0.0986, 0.25, 0], ["Pt", "4c", 0.663, 0.25, 0], ["In", "4d", 0.3831, 0.0914, 0.25], ["Ge", "4d", 0.1238, 0.5575, 0.25]], "relaxed_in": "r²SCAN", "starting_structure": "a calculated one from the Alexandria database"}, "values": {"plasma_frequency_eV": 5.55, "rms_fermi_velocity_1e5_m_per_s": 8.26, "resistivity_times_mean_free_path_1e-16_ohm_m2": 14.2, "lowest_plasma_frequency_eV": 4.88, "highest_plasma_frequency_eV": 6.54, "resistivity_times_mean_free_path_along_best_axis_1e-16_ohm_m2": 11.2, "resistivity_times_mean_free_path_along_worst_axis_1e-16_ohm_m2": 16.9}, "ground_state": {"method": "r²SCAN", "program": "dft", "energy_above_hull_meV_per_atom": 1, "magnetic_order": "none"}, "notes_on_the_results": {"notes": ["The plasma frequency is 6.54 eV along b, 5.08 along a and 4.88 along c, with a root mean square of 5.55. On their own k-mesh, these sums have 0.32 states per eV and atom at the Fermi level.", "The resistivity times λ is 11.2 × 10⁻¹⁶ Ω m² along b, 15.9 along a and 16.9 along c, with a harmonic mean of 14.2."]}, "run_times": {"this_property": ["r²SCAN single point with band energies, 11 runs (16 atoms, 160 k-points): from 23 s (bands at 60 k-points) to 81 s (bands at 714 k-points) on 16 vCPUs, summing to 9.4 min.", "BoltzTraP2, band interpolation and Boltzmann transport, 5 runs (16 atoms): from 6 s (7 bands, 60 irreducible k-points) to 45 s (8 bands, 2,142 irreducible k-points) on 4 vCPUs (AMD EPYC), summing to 85 s.", "Together these used 2.6 vCPU-hours."]}}